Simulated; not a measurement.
{"formula": "K2Li2NpS4", "space_group": "C2/m", "property": "orbital make-up of the electronic states", "method": {"name": "r²SCAN, with Löwdin's projections of the states", "program": "our DFT code", "known_error": "In our tests on 61 crystals, our DFT code and VASP agreed within 0.05 eV on a centre and 1 point on a share nine times in ten, but another choice of orbitals often changes a share by 10 to 60% of itself, and typically moves a centre by 0.1 eV, or by 0.3 for an early metal's d and 0.7 for a metal's p."}, "notes": ["Our DFT code projects the states on free atoms' orbitals, made orthogonal by Löwdin's method, and our own script averages over energy, so counts and shares are approximate.", "A shell's centre is the mean energy of the middle 80% of its filled states, over all its element's atoms, and its marks are the means around their 10% and 90% points. Its count includes its share of the bonds, so a formally empty shell has one too.", "Energies are from the valence-band top, and states are counted down to −12 eV, or −17 for K 3p, Np 6d and S 3p. A shell may have gaps between its marks, so its centre is a mean and needn't be a level. Weight in a distant band can pull a mark far out, and the centre too.", "In reality the 5f states of Np are much changed by spin–orbit coupling and by correlation, which are left out, so their figures are only a rough guide.", "The shares of the highest filled and the lowest empty state are means over any states that are degenerate with them. Those within 0.3 eV can differ, since a flatter band nearby can outweigh that state.", "The rest of the states lies in shells that aren't named, such as most elements' outer s, or in no orbital, as between the atoms. Most metals' empty p shells aren't projected on, so their neighbours' counts and shares take in part of that weight.", "The d shell of Np is wide enough to take in part of the neighbours' states, so its weight in the filled states can be too high.", "The remaining notes are on the crystal's structure and ground state.", "A partly filled 5f shell has several states in r²SCAN, and a calculation can end in one that is up to 0.1 eV per atom above the lowest, with another gap and another ranking of the magnetic orders.", "The ground state's moments on neptunium are the spins alone, without the orbital moments that spin–orbit coupling brings. The real moments on neptunium, and their order, may be quite different, or they may vanish.", "r²SCAN puts the filled 5f levels of neptunium too high and the empty ones too low, so the real gap may be much wider than r²SCAN's.", "r²SCAN can choose the wrong magnetic order, or give one to a crystal that really has none."], "caution": "The crystal's structure or ground state is in some doubt; see the notes after the results.", "structure": {"cell": {"a": 14.724, "b": 4.074, "c": 7.466, "beta": 110.46}, "sites": [["K", "4i", 0.1382, 0, 0.5622], ["Li", "4i", 0.3169, 0, 0.0109], ["Np", "2a", 0, 0, 0], ["S", "4i", 0.195, 0, 0.1689], ["S", "4i", 0.4824, 0, 0.2307]], "relaxed_in": "r²SCAN", "starting_structure": "a calculated one from the Alexandria database"}, "values": {"filled_shells": {"K 3p": {"electrons_per_atom": 6.0, "centre_eV": -13.51, "lower_mark_eV": -13.6, "upper_mark_eV": -13.4}, "Np 6d": {"electrons_per_atom": 2.3, "centre_eV": null, "lower_mark_eV": null, "upper_mark_eV": -1.7}, "Np 5f": {"electrons_per_atom": 3.9, "centre_eV": -0.72, "lower_mark_eV": -1.8, "upper_mark_eV": -0.1}, "S 3p": {"electrons_per_atom": 4.9, "centre_eV": -1.82, "lower_mark_eV": -2.9, "upper_mark_eV": -0.9}}, "shares_within_0.3_eV_of_the_valence_band_top_percent": {"Np 5f": 71, "S 3p": 27, "Np 6d": 1, "the rest": 2}, "shares_within_0.3_eV_of_the_conduction_band_bottom_percent": {"Np 5f": 84, "S 3p": 10, "Np 6d": 2, "the rest": 4}, "shares_of_the_highest_filled_state_percent": {"Np 5f": 63, "S 3p": 36, "the rest": 1}, "shares_of_the_lowest_empty_state_percent": {"Np 5f": 87, "S 3p": 5, "Np 6d": 4, "the rest": 3}, "other_spins_edge_below_the_valence_band_top_eV": 0.65, "other_spins_edge_above_the_conduction_band_bottom_eV": 0.75, "top_and_bottom_have_opposite_spins": false}, "ground_state": {"method": "r²SCAN", "program": "our DFT code", "energy_above_hull_meV_per_atom": null, "magnetic_order": "ferromagnetic", "kind_of_order_is_decided_in_this_method": false}, "notes_on_the_results": {"notes": ["Part of Np 6d lies far down, among the s bands, which pull its lower mark down to −11.6 eV, and can pull its centre too, which comes out at −3.96 eV, so neither is given as a value.", "The highest energy at which K 3p holds most of the states is −13.37 eV, and the next band begins 1.10 eV above that.", "The remaining notes are on the crystal's structure and ground state.", "The magnetic order is undecided, since the lowest states are too close to rank with confidence.", "The gap can differ in other magnetic orders that lie close in energy.", "The f electrons can settle in several states here, and a plain start needn't reach the lowest. So after a first relaxation and search of the magnetic orders, our DFT code searched for it, on coarse settings and with no symmetry imposed. The r²SCAN structure and order were then found again, starting from that search's orbitals. A lower state may still exist, as in a larger cell. The crystal isn't compared with competing phases, since their orbitals weren't searched in that way. The ground state wasn't run with spin–orbit coupling."]}, "run_times": {"this_property": ["Our DFT code, r²SCAN single point with density of states (9 atoms, 196 k-points, 1,568-point k-mesh for the density of states, spin-polarised): 4.5 min on 4 vCPUs (Intel Xeon)."]}}